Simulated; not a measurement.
{"formula": "CaAl2Si2O8", "space_group": "P-1", "property": "point defect", "of": {"defect": "N on O's site", "site": ["O", "2i", 0.0066, 0.0651, 0.331]}, "method": {"name": "HSE06 supercell at one k-point, with the atoms held where r²SCAN left them after a search in PBEsol, and corrected for its size", "program": "VASP 6.6.1, with our DFT code for the band gap and the permittivities, and pydefect 0.10.1 for the correction"}, "notes": ["Charges from +3 to −1 were calculated, in a supercell of 104 atoms whose images lie 11.4 Å apart. There, at one mean-value k-point, away from Γ, VASP relaxed 19 defect structures with PBEsol, and then, with r²SCAN, the best at each charge that the defect held. A relaxation stops, often at its first step in the second functional, once it is predicted to gain under 4 meV more in the first or 8 meV in the second, and that gain is counted. One that runs out of steps may have up to 50 meV left. The size correction (after Kumagai and Oba) uses a static permittivity of 5.5 to 10.2 by axis. Of three sites it is on the one that is lowest at a charge of −1, by 0.15 and 0.16 eV in PBEsol. Its other charges were started only there, and on another site its levels may differ. Of the 16 sites that O has, only three were calculated.", "Only the nearest neighbours are listed, so longer bonds may be left out.", "The remaining notes are on the crystal's structure and ground state.", "The gap in r²SCAN is typically 20 to 30% too narrow, by our tests."], "caution": "Some of these results are doubtful; see the notes after them.", "structure": {"cell": {"a": 8.149, "b": 8.765, "c": 9.474, "alpha": 89.68, "beta": 82.3, "gamma": 84.89}, "sites": [["Ca", "2i", 0.1892, 0.0816, 0.0767], ["Ca", "2i", 0.2677, 0.4224, 0.5], ["Al", "2i", 0.0238, 0.7778, 0.555], ["Al", "2i", 0.1114, 0.7278, 0.0475], ["Al", "2i", 0.3802, 0.4324, 0.8101], ["Al", "2i", 0.4997, 0.0598, 0.3112], ["Si", "2i", 0.0016, 0.4458, 0.2061], ["Si", "2i", 0.1064, 0.07, 0.706], ["Si", "2i", 0.4044, 0.7607, 0.4459], ["Si", "2i", 0.4762, 0.7462, 0.9544], ["O", "2i", 0.0066, 0.0651, 0.331], ["O", "2i", 0.0088, 0.7002, 0.8982], ["O", "2i", 0.026, 0.12, 0.8703], ["O", "2i", 0.0664, 0.3778, 0.3531], ["O", "2i", 0.089, 0.2071, 0.5901], ["O", "2i", 0.1337, 0.5592, 0.1377], ["O", "2i", 0.1828, 0.4658, 0.7539], ["O", "2i", 0.2282, 0.6983, 0.5108], ["O", "2i", 0.2924, 0.8255, 0.0217], ["O", "2i", 0.295, 0.0102, 0.7122], ["O", "2i", 0.3725, 0.9148, 0.3596], ["O", "2i", 0.3955, 0.2802, 0.9289], ["O", "2i", 0.4329, 0.1314, 0.1536], ["O", "2i", 0.4455, 0.5958, 0.8723], ["O", "2i", 0.4748, 0.2154, 0.4325], ["O", "2i", 0.4974, 0.3887, 0.6414]], "relaxed_in": "r²SCAN", "starting_structure": "a calculated one from the Materials Project"}, "values": {"host_band_gap_eV": 6.72, "stable_charges": null, "transition_levels": [{"charges": "+3/+2", "above_valence_band_eV": 0.95, "below_conduction_band_eV": 5.77}, {"charges": "+2/0", "above_valence_band_eV": null, "below_conduction_band_eV": null}, {"charges": "0/-1", "above_valence_band_eV": 3.27, "below_conduction_band_eV": 3.46}]}, "ground_state": {"method": "r²SCAN", "program": "our DFT code", "energy_above_hull_meV_per_atom": 4, "magnetic_order": "none"}, "notes_on_the_results": {"notes": ["VASP then ran HSE06 on five of the defect's structures and on the perfect cell, with the atoms held. Those are the states that were stable in r²SCAN or might become so, and the hybrid hasn't tested any other charge. The valence-band top is the perfect cell's highest level, moved by r²SCAN's step from its k-point to the true top, and the gap of 6.7 eV is HSE06's by our DFT code.", "The study in r²SCAN has these doubts. The closed shell at a charge of +1 came out unstable beside a stable open one, from whose structure it wasn't started. So a lower form or spin of it may have been missed, and its energy and levels aren't settled. The hybrid ran only on its structures, so a level beside a charge of +1 isn't settled here either.", "As the Fermi level rises through the gap, the defect's charge seems to go from +3 to +2, then 0, then −1. (+3/+2) lies 0.95 eV above the valence-band top and 5.77 eV below the conduction-band bottom. (+2/0) isn't settled, and came out 1.12 eV above the valence-band top and 5.61 eV below the conduction-band bottom. It takes more than one electron at once (negative U), and there the charge +1 lies 0.17 eV higher. (0/−1) lies 3.27 eV above the valence-band top and 3.46 eV below the conduction-band bottom.", "Counting from the valence-band top, the study from r²SCAN's energies, in the same gap, has (+3/0) at 0.95 eV; (0/−1) at 3.32 eV. Not all of that study's levels are settled.", "At a charge of −1, it has 1 Si at 1.65 Å, 1 Al at 1.75 Å and 1 Ca at 2.35 Å, where O had 1 Si at 1.63 Å and 1 Al at 1.73 Å. At a charge of 0, with one unpaired electron and 83% of the atoms' spin on one N, it has 1 Si at 1.72 Å, 1 Al at 1.82 Å and 1 Ca at 2.56 Å, where O had 1 Si at 1.63 Å, 1 Al at 1.73 Å and 1 Ca at 2.67 Å. At a charge of +2, with one unpaired electron and 94% of the atoms' spin on one O and one N, it has 1 O at 1.33 Å, 1 Si at 1.74 Å and 1 Al at 1.84 Å, where O had 1 Si at 1.63 Å and 1 Al at 1.73 Å, and lies 0.6 Å off the site, and one O atom has moved 1.8 Å towards the defect's site. At a charge of +3, it has 1 O at 1.24 Å and 1 Al at 1.92 Å, where O had 1 Si at 1.63 Å and 1 Al at 1.73 Å (of which 1 Si is now 1.85 Å away), and lies 0.6 Å off the site, and one O atom has moved 2.0 Å towards the defect's site.", "At a charge of +3, HSE06 leaves a force of 1.9 eV/Å, net of any in the perfect cell, on an atom, so that state might gain up to some tenths of an eV by relaxing.", "In the study in r²SCAN, the last hole at a charge of +3 is bound hardly more deeply, if at all, than one that traps itself in the perfect crystal, which gains 1.08 eV with its self-interaction avoided. So it may belong or pass to the host, and that charge may not be stable. HSE06 often makes so wide a gap too narrow, by a few tenths of an eV or, in the widest, by over 2 eV, so levels may lie further from one edge or both than is given, and one just inside the true gap may be missed.", "Another form of this crystal is 4 meV per atom lower, so this one may be unstable to a distortion that this supercell can't hold."], "on_the_method": {"known_error": "Only two deep acceptors' levels were checked, which were 0.06 and 0.13 eV deeper than measured."}}, "run_times": {"this_property": ["Our DFT code, r²SCAN single point (52 atoms, 16 k-points): 9 s on 16 vCPUs (AMD EPYC).", "Our DFT code, HSE06 single point (52 atoms, 12 k-points): 2.5 min on 32 vCPUs (AMD EPYC).", "Our DFT code, r²SCAN single point with band energies (52 atoms, 36 k-points, bands at 4 k-points): 17 s on 16 vCPUs (AMD EPYC).", "Our DFT code, r²SCAN DFPT Γ-point phonons, permittivity and Born charges with their ground state (52 atoms, 16 k-points, further k-points of its own for the field's response): 9 s on one H100 GPU.", "pydefect, finite-size charge corrections, 24 runs: 2 to 4 s each on 4 vCPUs (AMD EPYC), summing to 71 s.", "Its runs, timed or not, include those on the perfect crystal, and the semilocal search for the defect's structures."]}}